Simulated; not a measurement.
{"formula": "Na2CS3", "space_group": "C2/c", "property": "Bader charges", "method": {"name": "r²SCAN, with Bader's analysis of the density", "program": "our DFT code", "known_error": "In our tests on over 100 crystals, our DFT code's and VASP's mean charges of an element differed by 0.01 e in the median, and by about 0.3 e at most, in perchlorates, where our DFT code's match a calculation with all the electrons."}, "notes": ["Sites are numbered by element in the order of the structure's list, and are given only where an element's atoms differ by 0.05 e or more.", "A Bader charge is not an oxidation state: in a salt it's usually smaller, and in an alloy it also counts how the atoms share the space.", "Our own script averages the atoms' charges, and gives any maximum of the density on a bond between two like atoms of a non-metal or metalloid to those atoms.", "The remaining notes are on the crystal's structure and ground state.", "The gap in r²SCAN is typically 20 to 30% too narrow, by our tests."], "structure": {"cell": {"a": 10.006, "b": 6.329, "c": 8.511, "beta": 107.14}, "sites": [["Na", "8f", 0.1293, 0.2013, 0.108], ["C", "4e", 0, 0.5886, 0.25], ["S", "4e", 0, 0.8607, 0.25], ["S", "8f", 0.132, 0.4512, 0.3873]], "relaxed_in": "r²SCAN", "starting_structure": "a calculated one from the Materials Project"}, "values": {"mean_charges_e": {"Na": 0.87, "C": -0.57, "S": -0.39}, "charges_of_unlike_sites_e": {"S1": -0.44, "S2": -0.36}, "mean_basin_volumes_Å3": {"Na": 9.9, "C": 10.6, "S": 32.8}}, "ground_state": {"method": "r²SCAN", "program": "our DFT code", "energy_above_hull_meV_per_atom": 98, "magnetic_order": "none"}, "run_times": {"this_property": ["Our DFT code, r²SCAN single point with Bader charges (12 atoms, 180 k-points): 22 s on 4 vCPUs (AMD EPYC)."]}}